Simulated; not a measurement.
{"formula": "TiNbO4", "space_group": "C2/m", "property": "magnetic ground state among collinear orders", "method": {"name": "r²SCAN+U (U = 1.4 eV on Ti)", "program": "dft", "known_error": "On oxides and halides with a U in our tests, it told rightly whether a magnet has a net moment or is an antiferromagnet in 158 of 184, missed measured ordered moments by 0.3 μB on average, and gave an order to 10 of 11 that really have none. Its competing phases and elements may have used one too. Put on one zero, their energies agreed within 0.13 meV per atom in nine of ten, but about one magnetic run in fifty ended in another state."}, "notes": ["The moments are spins alone, and a site's is that within a sphere whose radius is about 0.4 of its atom's shortest bond.", "A U can give moments to a compound with one d electron that really has none, as it does the metal SrVO₃, and VO₂, whose ions really pair."], "caution": "Some of these results are doubtful; see the notes after them.", "structure": {"cell": {"a": 12.516, "b": 3.92, "c": 6.696, "beta": 106.3}, "sites": [["Ti", "4i", 0.202, 0, 0.3055], ["Nb", "4i", 0.1031, 0, 0.7236], ["O", "4i", 0.0536, 0, 0.362], ["O", "4i", 0.1375, 0, 0.0056], ["O", "4i", 0.2524, 0, 0.6403], ["O", "4i", 0.3688, 0, 0.3023]], "relaxed_in": "r²SCAN+U (U = 1.4 eV on Ti)", "starting_structure": "a calculated one from the Alexandria database"}, "values": {"magnetic_order": "antiferromagnetic", "kind_of_order_is_decided_in_this_method": true, "net_moment_μB_per_formula_unit": 0.0, "site_moments_μB": {"Ti": [0.62, -0.62], "Nb": [0.03, -0.03]}, "list_of_orders": [{"order": "the ground state's order (spins opposed in half of the Ti–Ti pairs at 3.22 Å, all at 3.91 Å, none at 5.54 Å and none at 6.34 Å)", "energy_meV_per_magnetic_atom": -14.2}, {"order": "spins opposed in half of the Ti–Ti pairs at 3.22 Å, all at 3.91 Å, none at 5.54 Å and all at 6.34 Å", "energy_meV_per_magnetic_atom": -13.9}, {"order": "spins opposed in half of the Ti–Ti pairs at 3.22 Å, all at 3.91 Å, all at 5.54 Å and all at 6.34 Å", "energy_meV_per_magnetic_atom": -13.2}, {"order": "spins opposed in half of the Ti–Ti pairs at 3.22 Å, all at 3.91 Å, all at 5.54 Å and none at 6.34 Å", "energy_meV_per_magnetic_atom": -13.1}, {"order": "parallel spins", "energy_meV_per_magnetic_atom": 0}]}, "ground_state": {"method": "r²SCAN+U", "program": "dft", "energy_above_hull_meV_per_atom": 0}, "notes_on_the_results": {"notes": ["By their coarse meshes of k-points, the list's energies can be several meV off.", "Spins are opposed in half of the Ti–Ti pairs at 3.21 Å and in all at 3.92 Å. The spins form (110) layers 1.5 to 2.2 Å apart, two up and two down. The pairs that O bridges at over 140° are Ti–O–Ti at 3.92 Å (147°), all opposed.", "This is the lowest state found from 13 collinear starts. The list's distances and energies, per Ti, are from rougher runs with fewer k-points, on the structure relaxed from parallel spins. With the two compared states relaxed and with the full k-points, this state lies 17.7 meV per Ti below parallel spins. The list leaves out further states, from −4.2 up.", "The electrons with a U may settle in several states, and this is the lowest that a search found in this cell."]}}